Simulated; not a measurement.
{"formula": "BaLaZnRuO6", "space_group": "I-4", "property": "altermagnetism and spin splitting", "method": {"name": "r²SCAN", "program": "dft", "known_error": "Its classing of a given order agreed with a second analysis for all 137 antiferromagnets in our tests, so it is as sure as the calculated order and structure."}, "notes": ["The remaining notes are on the crystal's structure and ground state.", "r²SCAN can choose the wrong magnetic order, or give one to a crystal that really has none."], "caution": "The crystal's structure or ground state is in some doubt; see the notes after the results.", "values": {"is_altermagnet": false, "largest_spin_moment_within_a_sphere_μB": 1.55}, "structure": {"cell": {"a": 5.602, "c": 8.131}, "sites": [["Ba", "2a", 0, 0, 0], ["La", "2b", 0, 0, 0.5], ["Zn", "2c", 0, 0.5, 0.25], ["Ru", "2d", 0, 0.5, 0.75], ["O", "4f", 0, 0.5, 0.5089], ["O", "8g", 0.1961, 0.2112, 0.7329]], "relaxed_in": "r²SCAN", "starting_structure": "a calculated one from the Materials Project"}, "ground_state": {"method": "r²SCAN", "program": "dft", "energy_above_hull_meV_per_atom": 21, "magnetic_order": "antiferromagnetic"}, "notes_on_the_results": {"notes": ["In the calculated order, spins are opposed in all of the Ru–Ru pairs at 5.60 Å and in half at 5.68 Å. The real crystal's pattern can be another.", "It isn't an altermagnet, since a translation takes one spin's atoms to the other's, which makes the two spins' bands the same at every k-point. None of the orders that were searched is one.", "The remaining notes are on the crystal's structure and ground state.", "Without a U, the gap in r²SCAN of a compound with moments on an open d shell can be several times too narrow.", "The ground state leaves out spin–orbit coupling, which is strong on Ru, and can change or remove the moments, and with them the order and any gap."]}}